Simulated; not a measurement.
{"formula": "TiAu", "space_group": "P4/nmm", "property": "relaxed structure and ground state", "method": {"name": "BLYP", "program": "dft", "in_general": "The crystal is relaxed with density functional theory in a plane-wave PAW code, using BLYP, a GGA functional, with spin. DFT starts from a learned potential's guess (PET-MAD or PET-OMat) where that lies near the starting structure, and from the starting structure too where the guess goes far. A few collinear magnetic orders are tried wherever a moment survives, and the relaxation keeps the starting symmetry unless such an order lowers it. All this is at 0 K, for perfectly ordered crystals, without zero-point energy, spin–orbit coupling, a Hubbard U or long-range dispersion forces."}, "values": {"volume_Å3_per_atom": 18.08, "density_g_per_cm3": 11.24, "formation_energy_eV_per_atom": -0.445, "band_gap_eV": 0.0, "magnetic_order": "none"}, "structure": {"origin_choice": 2, "cell": {"a": 3.407, "c": 6.23}, "sites": [["Ti", "2c", 0.25, 0.25, 0.1332], ["Au", "2c", 0.25, 0.25, 0.6464]], "relaxed_in": "BLYP", "starting_structure": "a calculated one from the Materials Project", "before_relaxation": {"space_group": "P4/nmm", "origin_choice": 2, "cell": {"a": 3.322, "c": 6.103}, "sites": [["Ti", "2c", 0.25, 0.25, 0.1355], ["Au", "2c", 0.25, 0.25, 0.6397]]}}, "notes_on_the_results": {"notes": ["Relaxed TiAu: space group P4/nmm, 4 atoms in the primitive cell, 18.08 Å³ per atom, 11.24 g/cm³", "Neighbours: Ti has 6 Au (4 at 2.77, 1 at 3.03 and 1 at 3.20 Å) and 8 Ti (4 at 2.93 and 4 at 3.41 Å). Au has 6 Ti (4 at 2.77, 1 at 3.03 and 1 at 3.20 Å) and 4 Au at 3.02 Å.", "Formation energy: −0.445 eV per atom, from hcp Ti (space group P6_3/mmc) and fcc Au (space group Fm-3m).", "Magnetism: no moments. No lower state came from starting with parallel spins.", "Band gap (BLYP): none, so it is a metal. The density of states at the Fermi level, averaged over about 0.1 eV, is 0.57 per eV per atom."]}, "run_times": {"this_calculation": ["BLYP single point, 4 runs (4 atoms): from 5 s to 12 s (both of those: 400 k-points, spin-polarised, light settings) on 4 vCPUs, summing to 35 s.", "BLYP relaxation, 2 runs (4 atoms): 7 s (512 k-points, 7 steps) and 27 s (2,800 k-points, 5 steps) on 4 vCPUs (AMD EPYC).", "BLYP single point with band energies (4 atoms, 576 k-points, bands at 269 k-points): 18 s on 4 vCPUs (Intel Xeon).", "Together these used 5.8 vCPU-minutes."]}}